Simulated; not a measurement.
{"formula": "Cd", "space_group": "P6_3/mmc", "property": "sound speeds, the Debye temperature, and rough estimates of the thermal conductivity", "method": {"name": "Christoffel's equation for sound, starting from the crystal as relaxed in LDA", "program": "dft", "run_in": "LDA", "by_quantity": ["Debye temperature, longitudinal speed of sound, transverse speed of sound: LDA, from the elastic constants"], "in_general": "The elastic constants, from strained cells in the ground state's own method, give the speeds and the Debye temperature. Cahill's model gives the conductivity of a glass, and Slack's formula a rough one for the crystal, with no scattering calculated and the anharmonicity guessed from Poisson's ratio. In our test on 51 measured crystals, with r²SCAN's elastic constants, Slack's was typically off by a factor of 2.6, either way. The ground state's own program gives the stresses. Our own scripts fit the elastic constants to them, and apply the published formulas."}, "structure": {"cell": {"a": 2.919, "c": 5.407}, "sites": [["Cd", "2c", "1/3", "2/3", 0.25]], "relaxed_in": "LDA", "starting_structure": "a measured one from the Crystallography Open Database"}, "values": {"longitudinal_sound_speed_of_a_polycrystal_in_km/s": 3.34, "shear_sound_speed_of_a_polycrystal_in_km/s": 1.7, "Debye_mean_of_the_sound_speeds_in_km/s": 1.86, "highest_sound_speed_in_any_direction_in_km/s": 3.87, "lowest_sound_speed_in_any_direction_in_km/s": 1.5, "acoustic_impedance_of_a_polycrystal_in_MRayl": 31.2, "Debye_temperature_from_the_elastic_constants_in_K": 205, "least_lattice_thermal_conductivity_at_300_K_by_Cahill's_model_in_W/(m_K)": 0.49, "lattice_thermal_conductivity_at_300_K_by_Slack's_formula_in_W/(m_K)": null}, "notes_on_the_results": {"notes": ["Sound, from the elastic constants by the DFT code's LDA: in a polycrystal 3.34 km/s lengthwise and 1.70 in shear, from a bulk modulus of 68.2 GPa, a shear modulus of 27.1 GPa and a density of 9.36 g/cm³. Its acoustic impedance is 31.2 MRayl.", "The three waves' speeds in km/s are 3.87, 2.07 and 1.54 along a; 2.63, 1.54 and 1.54 along c. Over all directions they range from 1.50 to 3.87.", "Debye temperature: 205 K, from a mean speed of 1.86 km/s, which is over the single crystal's directions and weights the slowest waves most.", "Cahill's model gives 0.49 W/(m K) at 300 K for the conductivity that its lattice would have as a glass, which is roughly the least that it could have.", "In LDA it is a metal, whose electrons carry and scatter heat, so Slack's estimate is left out."]}, "run_times": {"this_calculation": ["LDA relaxation in a fixed cell for the elastic constants, 2 runs (2 atoms, 11,760 k-points, 1 step): 4 s each on 4 vCPUs (AMD EPYC).", "LDA relaxation in a fixed cell for the elastic constants, 2 runs (2 atoms, 11,760 k-points): 11 s (2 steps) and 16 s (3 steps) on 16 vCPUs (AMD EPYC).", "Together these used 7.7 vCPU-minutes."]}}